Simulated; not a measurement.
{"series": "Substitutes for Te, and its vacancy, at the 30° Shockley partial (Te core) in CdTe", "what_changes": "the defect", "about": "These values are gathered from the members' own records, and the series may have further members that aren't given here. A pair of members is compared in the methods that have both. The methods disagree on it if two put it in opposite orders, each by more than any stated margin, and it's otherwise too close to tell if one is within that margin. Signs are counted likewise. A percentage is null where the mean size is within the margin. Agreement between methods doesn't show that they're right.", "quantities": [{"quantity": "the binding energy at the best place found, with the Fermi level at mid-gap unless a note says otherwise, in eV (positive for attraction)", "methods_and_checks": ["Plane-wave PAW DFT, on periodic arrays of dislocations 1 to 4 nm apart. r²SCAN relaxed the structures, and the other methods are single points. This kind of calculation missed its small check against measurements. In Si, r²SCAN binds neutral O 44% and neutral B 90% more strongly than measured, and neutral Au 53% more weakly, though measurements average over sites. A weaker check of sites, mostly against images of nitride alloys, passed with 9 of 10: in eight cases in GaN, AlN and diamond (four from one experiment) r²SCAN puts the solute on the observed side of the core, as its size alone would, and in GaN it picks the dislocation that gathers more Al, but not the one that gathers more Mg. Binding energies in other hosts, and the charge levels, are unchecked."], "members": [{"member": "vacancy", "note": "Its charge is +2 at the core and +2 in the perfect crystal. Its Fermi level is 57% of the way up the gap. Its record lists doubts.", "r²SCAN": 1.66, "HSE06": 1.71, "dielectric-dependent r²SCAN hybrid": 1.71}, {"member": "N", "note": "Its charge is +1 at the core and −1 in the perfect crystal. Its Fermi level is 57% of the way up the gap. Its record lists doubts."}, {"member": "O", "note": "Its charge is +2 at the core and 0 in the perfect crystal. Its Fermi level is 57% of the way up the gap. Its record lists doubts."}, {"member": "F", "note": "Its charge is +1 at the core and +1 in the perfect crystal. Its Fermi level is 57% of the way up the gap. Its record lists doubts.", "r²SCAN": 1.29, "HSE06": 1.3, "dielectric-dependent r²SCAN hybrid": 1.34}, {"member": "P", "note": "Its charge is +1 at the core and −1 in the perfect crystal. Its Fermi level is 57% of the way up the gap. Its record lists doubts."}, {"member": "S", "note": "Its Fermi level is 57% of the way up the gap.", "r²SCAN": 0.13, "HSE06": 0.16, "dielectric-dependent r²SCAN hybrid": 0.16}, {"member": "Cl", "note": "Its charge is +1 at the core and +1 in the perfect crystal. Its Fermi level is 57% of the way up the gap. Its record lists doubts.", "r²SCAN": 1.09, "HSE06": 1.14, "dielectric-dependent r²SCAN hybrid": 1.16}, {"member": "As", "note": "Its charge is +1 at the core and −1 in the perfect crystal. Its Fermi level is 57% of the way up the gap. Its record lists doubts.", "dielectric-dependent r²SCAN hybrid": 0.5}, {"member": "Se", "note": "Its Fermi level is 57% of the way up the gap.", "r²SCAN": 0.08, "HSE06": 0.1, "dielectric-dependent r²SCAN hybrid": 0.1}, {"member": "Sb", "note": "Its charge is +1 at the core and −1 in the perfect crystal. Its Fermi level is 57% of the way up the gap. Its record lists doubts.", "r²SCAN": 0.77, "HSE06": 1.02, "dielectric-dependent r²SCAN hybrid": 0.8}]}]}